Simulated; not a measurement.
{"formula": "CaLaAlO4", "space_group": "I4mm", "property": "electric field gradients and quadrupole couplings", "method": {"name": "r²SCAN", "program": "dft", "known_error": "In our tests on 74 crystals, 83 quadrupole couplings of various elements lay typically 10% from the measured ones, and within 25% four times in five, though small ones can be far off."}, "notes": ["The gradients are for atoms at rest. Vzz is the tensor's principal value of largest size. A coupling is the size of eQVzz/h, for the isotope's tabulated quadrupole moment Q (Stone, IAEA, INDC(NDS)-0833, 2021). A site's number counts its element's sites in the structure's order.", "The remaining notes are on the crystal's structure and ground state.", "The gap in r²SCAN is typically 20 to 30% too narrow, by our tests."], "values": {"sites": {"Ca": {"Vzz_1e21_V_per_m2": -2.33, "asymmetry": 0.0, "isotope": "43Ca", "quadrupole_coupling_size_MHz": 2.3, "highest_NQR_line_MHz": 0.493}, "La": {"Vzz_1e21_V_per_m2": -12.5, "asymmetry": 0.0, "isotope": "139La", "quadrupole_coupling_size_MHz": 62.4, "highest_NQR_line_MHz": 13.4}, "Al": {"Vzz_1e21_V_per_m2": 1.82, "asymmetry": 0.0, "Vzz_axis": "along c (towards a neighbouring O)", "isotope": "27Al", "quadrupole_coupling_size_MHz": 6.45, "highest_NQR_line_MHz": 1.93}, "O1": {"Vzz_1e21_V_per_m2": -0.44, "asymmetry": 0.0, "isotope": "17O", "quadrupole_coupling_size_MHz": 0.275, "highest_NQR_line_MHz": 0.083}, "O2": {"Vzz_1e21_V_per_m2": -0.008, "asymmetry": 0.0, "isotope": "17O", "quadrupole_coupling_size_MHz": 0.005, "highest_NQR_line_MHz": 0.0015}, "O3": {"Vzz_1e21_V_per_m2": 2.75, "asymmetry": 0.69, "isotope": "17O", "quadrupole_coupling_size_MHz": 1.7, "highest_NQR_line_MHz": 0.474}}}, "structure": {"cell": {"a": 3.701, "c": 12.346}, "sites": [["Ca", "2a", 0, 0, 0], ["La", "2a", 0, 0, 0.2844], ["Al", "2a", 0, 0, 0.6285], ["O", "2a", 0, 0, 0.4765], ["O", "2a", 0, 0, 0.8103], ["O", "4b", 0, 0.5, 0.1407]], "relaxed_in": "r²SCAN", "starting_structure": "a calculated one, made by putting other elements into a structure from the Materials Project or the Crystallography Open Database and relaxing it with the learned potential PET-OMat"}, "ground_state": {"method": "r²SCAN", "program": "dft", "energy_above_hull_meV_per_atom": 29, "magnetic_order": "none"}, "notes_on_the_results": {"notes": ["By Löwdin's projections, Al's p orbital along the axis of Vzz holds 0.45 electrons, and the two across it 0.47 each on average. These counts move charge from anions to cations, so they compare only between sites with like neighbours, and to about 0.03 electron. In our tests an imbalance of under 0.2 electron followed the gradient poorly."]}, "run_times": {"this_property": ["r²SCAN single point with electric field gradients (7 atoms, 512 k-points): 9 s on 4 vCPUs (AMD EPYC).", "r²SCAN single point (7 atoms, 512 k-points): 10 s on 4 vCPUs (AMD EPYC).", "Together these used 76 vCPU-seconds."]}}